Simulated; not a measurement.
{"material": "WNi₄ on SiGe(001)", "family": "metallic compounds on silicon and germanium", "design": {"semiconductor": "SiGe", "face": "(001)", "contact": "WNi4"}, "name": "WNi₄ on SiGe(001)", "semiconductor": "SiGe", "semiconductor_face": "(001)", "contact": "WNi4", "contact_structure": "relaxed from COD 1523560", "contact_space_group": "I4/m", "spin": "none, so any magnetic order is left out", "terminating_element": null, "segregated_element": null, "method": "Periodic cells of alternating semiconductor and contact, each with two interfaces and its own orientation of the contact, which takes the strain. The learned potential PET-MAD chose each cell's endings and arrangement. Our DFT code then relaxed all but the semiconductor's middle in r²SCAN (PAW, 480 eV). A barrier joins r²SCAN's Fermi level to the bulk's HSE06 band edges through the electrostatic potential in that middle, with spin–orbit coupling in the valence edge. It and the interface energy are means of the cell's two interfaces. The interface energy is against the bulk semiconductor and the strained contact, whose strain energy is the learned potential's, at the chemical potentials given, which are in the middle of any range that is left free, and against the pure element for any added atoms. That with no reservoir has each cell at the potentials that favour it least, of those that the two crystals allow. A relaxation has settled once its forces are under 0.12 eV/Å and the next step promises under 0.03 eV, or once they are under 0.35 eV/Å and two steps have gained under 0.03 eV.", "check_against_measurements": {"summary": "This method failed its comparison with measurements on such contacts. Against published barriers of 12 compound contacts on Si and Ge, half of them sputtered nitrides and most with one reading, it was 0.30 eV off (root mean square). The difference between two contacts was 0.36 eV off, which is worse than the 0.26 eV of predicting none, and had the right sign in only 7 of 18 pairs that differ by 0.2 eV or more. Three of the nitrides, including the worst miss, had an amorphous layer at the interface, which the calculation lacks, but it fails without them too. SiGe and interface energies are unchecked. So these values are this method's, and aren't known to be a real contact's.", "properties": {}}, "notes": ["every interface is clean and at 0 K; the search lets the outer 3 to 4 Å of each crystal mix, which for a reactive metal can take up most or all of the contact, as that may be only 11 Å thick", "the search is short and can miss the lowest arrangement, and the barriers have no image lowering or band bending", "the k-mesh is shifted to leave out the zone's centre, so states at a band's very edge aren't sampled; a negative barrier means that the Fermi level lies in the band, and its size is rough", "VASP supplied the band edges' small steps from the k-mesh to the true extrema, and the spin–orbit shift", "SiGe is an ordered crystal, which stands for the alloy with equal parts"], "caution": "Some of these results are doubtful; see the notes after them.", "electron_barrier_eV": 0.7, "hole_barrier_eV": 0.33, "hse06_band_gap_eV": 1.03, "interface_energy_J_per_m2": -0.14, "interface_energy_with_no_reservoir_J_per_m2": -0.04, "values_are": "means over the cells", "cells_without_a_result": 0, "barrier_standard_error_eV": 0.08, "barrier_standard_error_is": "from the 0.14 eV by which such a contact's cells usually scatter", "chemical_potentials_against_the_elements_eV": {"Si": 0.01, "Ge": 0.01, "W": -0.17, "Ni": -0.03}, "cells": [{"contact_face": "(110)", "contact_strains_percent": [-2.4, -4.4], "area_angstrom2": 92.2, "formula": "Ge54Ni114Si60W21", "electron_barrier_eV": 0.68, "hole_barrier_eV": 0.36, "interface_energy_J_per_m2": -0.44, "k_mesh": [4, 2, 1], "largest_force_eV_per_angstrom": 0.073, "relaxation_settled": true, "thickest_mixed_layer_angstrom": 3.7, "contact_atoms": 135, "contact_atoms_over_3.6_angstrom_from_the_semiconductors": 66, "structure_from_the_learned_potential": {"lattice_angstrom": [[-7.841, 0.0, 0.0], [-3.921, -11.762, 0.0], [2.11, -4.836, 40.929]], "species": ["Ni", "Ni", "Ni", "Ni", "Ni", "Ni", "Ni", "Ni", "Ni", "Ni", "Ni", "Ni", "Ni", "Ni", "Ni", "Ni", "Ni", "Ni", "Ni", "Ni", "Si", "Ni", "Ni", "Ni", "Ni", "Ni", "Si", "Si", "Ni", "Si", "Si", "Si", "Ni", "Ni", "Ni", "Ni", "Ge", "Ge", "Ge", "Ge", "Ge", "Ge", "Si", "Si", "Si", "Si", "Si", "Si", "Ge", "Ge", "Ge", "Ge", "Ge", "Ge", "Si", "Si", "Si", "Si", "Si", "Si", "Ge", "Ge", "Ge", "Ge", "Ge", "Ge", "Si", "Si", "Si", "Si", "Si", "Si", "Ge", "Ge", "Ge", "Ge", "Ge", "Ge", "Si", "Si", "Si", "Si", "Si", "Si", "Ge", "Ge", "Ge", "Ge", "Ge", "Ge", "Si", "Si", "Si", "Si", "Si", "Si", "Ge", "Ge", "Ge", "Ge", "Ge", "Ge", "Si", "Si", "Si", "Si", "Si", "Si", "Ge", "Ge", "Ge", "Ge", "Ge", "Ge", "Si", "Si", "Si", "Si", "Si", "Si", "Ge", "Ge", "Ge", "Ge", "Ge", "Ge", "Si", "Si", "Si", "Si", "Si", "Ge", "Ni", "Ge", "Ni", "Ni", "Ni", "Ge", "Ni", "Ni", "Ni", "Ni", "Si", "Ge", "Ni", "Ni", "Ge", "Ni", "Si", "Si", "Si", "Ni", "Ni", "Ni", "Si", "Ni", "Ge", "Si", "Ni", "Ni", "Ni", "Si", "Ni", "Ni", "Ni", "Ni", "Ni", "Ni", "Ni", "Ni", "Ni", "Ni", "W", "W", "W", "W", "W", "W", "W", "Ni", "Ni", "Ni", "Ni", "Ni", "Ni", "Ni", "Ni", "Ni", "Ni", "Ni", "Ni", "Ni", "Ni", "Ni", "Ni", "Ni", "Ni", "Ni", "Ni", "Ni", "Ni", "Ni", "Ni", "Ni", "Ni", "Ni", "Ni", "W", "W", "W", "W", "W", "W", "W", "Ni", "Ni", "Ni", "Ni", "Ni", "Ni", "Ni", "Ni", "Ni", "Ni", "Ni", "Ni", "Ni", "Ni", "Ni", "Ni", "Ni", "Ni", "Ni", "Ni", "Ni", "Ni", "Ni", "Ni", "Ni", "Ni", "Ni", "Ni", "W", "W", "W", "W", "W", "W", "W"], "cartesian_positions_angstrom": [[-8.498, -4.16, -15.12], [-8.512, -10.894, -15.107], [-0.655, -0.838, -15.097], [-8.487, -7.476, -15.106], [-4.591, -9.19, -15.105], [-4.599, -5.762, -15.076], [-4.598, -2.564, -15.054], [-6.995, -9.169, -14.337], [-3.045, -7.484, -14.341], [-3.064, -0.826, -14.332], [-10.896, -10.905, -14.317], [-2.989, -4.184, -14.312], [-6.91, -5.718, -14.142], [-6.909, -2.576, -14.117], [-5.366, -7.448, -13.519], [-5.401, -10.897, -13.507], [-9.299, -9.213, -13.491], [-5.33, -0.831, -13.458], [-1.419, -2.474, -13.468], [-9.164, -5.87, -13.417], [-5.382, -4.163, -13.361], [-3.74, -5.794, -12.549], [-3.786, -2.605, -12.55], [-3.795, -9.25, -12.511], [-7.838, -0.737, -12.494], [-7.745, -10.81, -12.435], [-6.072, -9.162, -12.286], [-10.113, -7.542, -12.218], [-7.711, -4.075, -12.184], [-2.134, -4.176, -12.202], [-2.343, -0.781, -12.189], [-10.078, -10.974, -12.175], [-7.81, -7.693, -12.124], [-6.023, -2.12, -11.501], [-5.277, -4.461, -11.053], [-5.351, -7.318, -11.031], [-8.164, -2.246, -10.724], [-7.617, -5.872, -10.707], [-7.946, -9.534, -10.483], [-3.982, -2.475, -10.298], [-3.601, -5.945, -10.256], [-4.026, -9.29, -10.253], [-6.06, -1.976, -9.174], [-5.777, -5.904, -9.087], [-5.999, -9.775, -9.015], [-9.47, -5.879, -8.988], [-2.002, -2.05, -9.024], [-9.848, -9.685, -9.013], [-5.938, 0.006, -7.739], [-5.898, -3.902, -7.689], [-2.007, -0.026, -7.679], [-5.874, -7.832, -7.594], [-1.901, -3.951, -7.585], [-9.723, -7.8, -7.566], [-7.797, -7.834, -6.189], [-7.8, -3.922, -6.218], [-3.892, -7.827, -6.24], [-3.927, -3.924, -6.271], [-3.977, -0.011, -6.285], [-0.027, -0.002, -6.28], [-7.841, -5.881, -4.852], [-7.841, -1.96, -4.852], [-3.921, -5.881, -4.852], [-3.921, -1.96, -4.852], [-7.841, -9.802, -4.852], [-3.921, -9.802, -4.852], [-5.881, -9.802, -3.465], [-5.881, -5.881, -3.465], [-9.802, -9.802, -3.465], [-1.96, -5.881, -3.465], [-1.96, -1.96, -3.465], [-5.881, -1.96, -3.465], [-5.881, -7.841, -2.079], [-5.881, -3.921, -2.079], [-9.802, -7.841, -2.079], [-1.96, -3.921, -2.079], [-5.881, -11.762, -2.079], [-9.802, -11.762, -2.079], [-3.921, -11.762, -0.693], [-3.921, -7.841, -0.693], [-7.841, -11.762, -0.693], [-7.841, -7.841, -0.693], [-7.841, -3.921, -0.693], [-3.921, -3.921, -0.693], [-3.921, -9.802, 0.693], [-3.921, -5.881, 0.693], [-7.841, -9.802, 0.693], [-7.841, -5.881, 0.693], [-7.841, -1.96, 0.693], [-3.921, -1.96, 0.693], [-5.881, -1.96, 2.079], [-9.802, -9.802, 2.079], [-1.96, -1.96, 2.079], [-5.881, -9.802, 2.079], [-5.881, -5.881, 2.079], [-1.96, -5.881, 2.079], [-9.802, -11.762, 3.465], [-9.802, -7.841, 3.465], [-5.881, -11.762, 3.465], [-5.881, -7.841, 3.465], [-5.881, -3.921, 3.465], [-1.96, -3.921, 3.465], [-3.921, -3.921, 4.852], [-7.841, -11.762, 4.852], [-7.841, -3.921, 4.852], [-3.921, -11.762, 4.852], [-3.921, -7.841, 4.852], [-7.841, -7.841, 4.852], [-3.934, -1.963, 6.268], [-7.82, -9.798, 6.295], [-7.848, -1.971, 6.262], [-3.937, -9.792, 6.273], [-3.906, -5.886, 6.179], [-7.83, -5.881, 6.197], [-5.855, -5.953, 7.537], [-1.957, -5.851, 7.548], [-9.816, -9.777, 7.671], [-5.9, -1.987, 7.686], [-1.968, -1.956, 7.676], [-5.858, -9.798, 7.753], [-5.869, -4.06, 8.932], [-9.76, -7.753, 8.962], [-2.078, -3.946, 9.004], [-9.808, -11.752, 9.049], [-1.966, -0.032, 9.111], [-5.762, -7.783, 9.079], [-7.98, -4.73, 10.277], [-7.806, -7.135, 10.317], [-3.728, -7.131, 10.423], [-3.948, -0.01, 10.447], [-3.887, -4.757, 10.521], [-7.791, -0.24, 10.673], [-6.022, -4.356, 11.233], [-5.847, -2.093, 11.428], [-1.904, -3.879, 11.438], [-5.75, -7.437, 11.53], [-1.862, -0.08, 12.081], [-8.917, -8.51, 12.093], [-3.962, -1.291, 12.246], [-8.014, -2.071, 12.292], [-7.803, -5.824, 12.338], [-7.991, -10.626, 12.346], [-6.115, -9.544, 12.44], [-3.522, -10.122, 12.465], [-3.284, -7.724, 12.572], [-4.126, -3.811, 12.65], [-2.439, -5.552, 13.045], [-6.305, -0.379, 13.122], [-2.258, -2.338, 13.206], [-6.482, -4.104, 13.415], [-6.534, -7.33, 13.635], [-8.737, -3.984, 13.986], [-4.733, -5.836, 14.035], [-8.887, -7.282, 14.085], [-0.785, -0.468, 14.109], [-4.799, -8.876, 14.152], [-4.879, -2.155, 14.213], [-8.981, -10.663, 14.322], [-3.225, -0.385, 14.53], [-7.269, -9.252, 14.598], [-7.189, -2.208, 14.773], [-3.16, -7.413, 14.955], [-11.132, -10.662, 14.942], [-3.23, -3.92, 14.933], [-7.185, -5.636, 14.949], [-1.696, -2.131, 15.607], [-5.587, -3.948, 15.692], [-5.594, -10.705, 15.791], [-5.583, -0.579, 15.81], [-9.511, -9.016, 15.816], [-9.526, -5.632, 15.774], [-5.618, -7.362, 15.811], [-4.035, -5.62, 16.648], [-7.954, -3.876, 16.57], [-3.952, -2.228, 16.704], [-4.02, -9.046, 16.73], [-7.936, -7.363, 16.614], [-7.905, -0.595, 16.724], [-7.871, -10.696, 16.72], [-2.412, -3.938, 17.411], [-6.322, -2.293, 17.446], [-2.39, -0.599, 17.512], [-10.265, -7.309, 17.468], [-6.381, -5.608, 17.399], [-10.241, -10.686, 17.5], [-6.346, -9.0, 17.508], [-4.786, -3.952, 18.303], [-0.865, -2.289, 18.325], [-4.786, -0.604, 18.359], [-4.803, -7.289, 18.328], [-8.709, -5.624, 18.26], [-4.784, -10.686, 18.377], [-8.712, -8.99, 18.333], [-3.224, -5.62, 19.094], [-7.152, -3.96, 19.078], [-3.22, -2.292, 19.128], [-3.22, -8.983, 19.139], [-7.156, -7.289, 19.092], [-7.136, -0.613, 19.135], [-7.142, -10.679, 19.149], [-5.603, -5.618, 19.95], [-1.677, -3.964, 19.95], [-5.598, -2.3, 19.97], [-5.596, -8.978, 19.975], [-9.519, -7.29, 19.95], [-1.673, -0.614, 19.989], [-9.518, -10.676, 19.978], [-4.023, -7.292, 20.804], [-7.944, -5.623, 20.788], [-4.022, -3.963, 20.818], [-4.023, -10.677, 20.822], [-7.944, -8.978, 20.799], [-7.941, -2.294, 20.818], [-4.026, -0.608, 20.823], [-2.444, -5.628, 21.657], [-6.369, -3.963, 21.664], [-2.45, -2.292, 21.665], [-10.291, -8.981, 21.645], [-6.37, -7.296, 21.641], [-6.37, -0.607, 21.656], [-6.374, -10.675, 21.646], [-4.818, -5.632, 22.51], [-8.744, -3.958, 22.504], [-4.824, -2.289, 22.508], [-4.825, -8.984, 22.484], [-8.745, -7.308, 22.483], [-0.9, -0.603, 22.495], [-8.746, -10.67, 22.482], [-3.26, -7.314, 23.284], [-7.184, -5.636, 23.286], [-3.258, -3.968, 23.317], [-11.1, -10.67, 23.278], [-7.18, -8.987, 23.269], [-7.178, -2.273, 23.31], [-3.262, -0.599, 23.282], [-5.637, -7.307, 24.124], [-9.564, -5.659, 24.134], [-5.624, -3.971, 24.152], [-5.64, -10.676, 24.102], [-9.557, -8.992, 24.112], [-1.707, -2.266, 24.139], [-5.639, -0.578, 24.125], [-4.092, -8.995, 24.931], [-7.976, -7.327, 24.957], [-4.047, -5.678, 25.022], [-7.972, -0.55, 24.995], [-7.968, -10.666, 24.947], [-7.973, -3.966, 24.965], [-4.047, -2.266, 24.973]]}, "structure_relaxed_in_r2scan": {"lattice_angstrom": [[-7.841, 0.0, 0.0], [-3.921, -11.762, 0.0], [2.057, -4.833, 40.961]], "species": ["Ni", "Ni", "Ni", "Ni", "Ni", "Ni", "Ni", "Ni", "Ni", "Ni", "Ni", "Ni", "Ni", "Ni", "Ni", "Ni", "Ni", "Ni", "Ni", "Ni", "Si", "Ni", "Ni", "Ni", "Ni", "Ni", "Si", "Si", "Ni", "Si", "Si", "Si", "Ni", "Ni", "Ni", "Ni", "Ge", "Ge", "Ge", "Ge", "Ge", "Ge", "Si", "Si", "Si", "Si", "Si", "Si", "Ge", "Ge", "Ge", "Ge", "Ge", "Ge", "Si", "Si", "Si", "Si", "Si", "Si", "Ge", "Ge", "Ge", "Ge", "Ge", "Ge", "Si", "Si", "Si", "Si", "Si", "Si", "Ge", "Ge", "Ge", "Ge", "Ge", "Ge", "Si", "Si", "Si", "Si", "Si", "Si", "Ge", "Ge", "Ge", "Ge", "Ge", "Ge", "Si", "Si", "Si", "Si", "Si", "Si", "Ge", "Ge", "Ge", "Ge", "Ge", "Ge", "Si", "Si", "Si", "Si", "Si", "Si", "Ge", "Ge", "Ge", "Ge", "Ge", "Ge", "Si", "Si", "Si", "Si", "Si", "Si", "Ge", "Ge", "Ge", "Ge", "Ge", "Ge", "Si", "Si", "Si", "Si", "Si", "Ge", "Ni", "Ge", "Ni", "Ni", "Ni", "Ge", "Ni", "Ni", "Ni", "Ni", "Si", "Ge", "Ni", "Ni", "Ge", "Ni", "Si", "Si", "Si", "Ni", "Ni", "Ni", "Si", "Ni", "Ge", "Si", "Ni", "Ni", "Ni", "Si", "Ni", "Ni", "Ni", "Ni", "Ni", "Ni", "Ni", "Ni", "Ni", "Ni", "W", "W", "W", "W", "W", "W", "W", "Ni", "Ni", "Ni", "Ni", "Ni", "Ni", "Ni", "Ni", "Ni", "Ni", "Ni", "Ni", "Ni", "Ni", "Ni", "Ni", "Ni", "Ni", "Ni", "Ni", "Ni", "Ni", "Ni", "Ni", "Ni", "Ni", "Ni", "Ni", "W", "W", "W", "W", "W", "W", "W", "Ni", "Ni", "Ni", "Ni", "Ni", "Ni", "Ni", "Ni", "Ni", "Ni", "Ni", "Ni", "Ni", "Ni", "Ni", "Ni", "Ni", "Ni", "Ni", "Ni", "Ni", "Ni", "Ni", "Ni", "Ni", "Ni", "Ni", "Ni", "W", "W", "W", "W", "W", "W", "W"], "cartesian_positions_angstrom": [[-8.487, -4.15, -15.115], [-8.507, -10.894, -15.116], [-0.638, -0.836, -15.111], [-8.478, -7.491, -15.12], [-4.586, -9.197, -15.104], [-4.589, -5.757, -15.095], [-4.596, -2.582, -15.063], [-6.998, -9.177, -14.345], [-3.048, -7.487, -14.355], [-3.067, -0.841, -14.358], [-10.891, -10.909, -14.328], [-2.98, -4.188, -14.32], [-6.908, -5.726, -14.194], [-6.885, -2.576, -14.113], [-5.364, -7.438, -13.525], [-5.42, -10.907, -13.503], [-9.308, -9.221, -13.496], [-5.317, -0.815, -13.458], [-1.409, -2.466, -13.47], [-9.158, -5.879, -13.428], [-5.374, -4.198, -13.4], [-3.714, -5.788, -12.559], [-3.788, -2.607, -12.569], [-3.788, -9.273, -12.52], [-7.829, -0.756, -12.519], [-7.742, -10.807, -12.42], [-6.067, -9.146, -12.314], [-10.122, -7.549, -12.231], [-7.718, -4.089, -12.205], [-2.131, -4.172, -12.212], [-2.365, -0.795, -12.201], [-10.085, -10.986, -12.172], [-7.835, -7.706, -12.122], [-6.013, -2.106, -11.482], [-5.328, -4.508, -11.095], [-5.45, -7.283, -11.049], [-8.169, -2.264, -10.747], [-7.637, -5.882, -10.707], [-7.928, -9.521, -10.475], [-3.978, -2.541, -10.311], [-3.627, -5.999, -10.26], [-4.02, -9.216, -10.255], [-6.052, -1.965, -9.166], [-5.801, -5.878, -9.059], [-5.987, -9.773, -8.997], [-9.476, -5.888, -8.995], [-1.999, -2.052, -9.029], [-9.847, -9.671, -9.007], [-5.935, 0.012, -7.738], [-5.915, -3.885, -7.674], [-2.0, -0.026, -7.672], [-5.873, -7.819, -7.587], [-1.911, -3.956, -7.591], [-9.717, -7.795, -7.558], [-7.797, -7.836, -6.178], [-7.817, -3.922, -6.208], [-3.888, -7.827, -6.231], [-3.928, -3.925, -6.265], [-3.97, -0.013, -6.282], [-0.022, 0.001, -6.274], [-7.841, -5.881, -4.852], [-7.841, -1.96, -4.852], [-3.921, -5.881, -4.852], [-3.921, -1.96, -4.852], [-7.841, -9.802, -4.852], [-3.921, -9.802, -4.852], [-5.881, -9.802, -3.465], [-5.881, -5.881, -3.465], [-9.802, -9.802, -3.465], [-1.96, -5.881, -3.465], [-1.96, -1.96, -3.465], [-5.881, -1.96, -3.465], [-5.881, -7.841, -2.079], [-5.881, -3.921, -2.079], [-9.802, -7.841, -2.079], [-1.96, -3.921, -2.079], [-5.881, -11.762, -2.079], [-9.802, -11.762, -2.079], [-3.921, -11.762, -0.693], [-3.921, -7.841, -0.693], [-7.841, -11.762, -0.693], [-7.841, -7.841, -0.693], [-7.841, -3.921, -0.693], [-3.921, -3.921, -0.693], [-3.921, -9.802, 0.693], [-3.921, -5.881, 0.693], [-7.841, -9.802, 0.693], [-7.841, -5.881, 0.693], [-7.841, -1.96, 0.693], [-3.921, -1.96, 0.693], [-5.881, -1.96, 2.079], [-9.802, -9.802, 2.079], [-1.96, -1.96, 2.079], [-5.881, -9.802, 2.079], [-5.881, -5.881, 2.079], [-1.96, -5.881, 2.079], [-9.802, -11.762, 3.465], [-9.802, -7.841, 3.465], [-5.881, -11.762, 3.465], [-5.881, -7.841, 3.465], [-5.881, -3.921, 3.465], [-1.96, -3.921, 3.465], [-3.921, -3.921, 4.852], [-7.841, -11.762, 4.852], [-7.841, -3.921, 4.852], [-3.921, -11.762, 4.852], [-3.921, -7.841, 4.852], [-7.841, -7.841, 4.852], [-3.932, -1.962, 6.256], [-7.826, -9.796, 6.289], [-7.841, -1.968, 6.252], [-3.937, -9.789, 6.26], [-3.909, -5.883, 6.181], [-7.826, -5.881, 6.204], [-5.852, -5.943, 7.551], [-1.957, -5.852, 7.54], [-9.822, -9.764, 7.66], [-5.893, -1.964, 7.67], [-1.962, -1.962, 7.647], [-5.856, -9.797, 7.726], [-5.86, -4.027, 8.932], [-9.787, -7.74, 8.971], [-2.082, -3.941, 8.994], [-9.81, -11.723, 9.046], [-1.974, -0.042, 9.065], [-5.734, -7.793, 9.077], [-7.97, -4.744, 10.255], [-7.79, -7.149, 10.308], [-3.725, -7.093, 10.449], [-3.942, -0.007, 10.433], [-3.887, -4.714, 10.485], [-7.815, -0.282, 10.635], [-6.033, -4.327, 11.238], [-5.811, -2.084, 11.465], [-1.874, -3.902, 11.444], [-5.762, -7.469, 11.517], [-1.779, -0.041, 12.162], [-8.925, -8.526, 12.066], [-3.913, -1.271, 12.245], [-8.005, -2.073, 12.286], [-7.789, -5.844, 12.333], [-7.965, -10.631, 12.353], [-6.109, -9.536, 12.443], [-3.545, -10.121, 12.464], [-3.273, -7.737, 12.588], [-4.107, -3.802, 12.645], [-2.441, -5.567, 13.031], [-6.325, -0.352, 13.11], [-2.244, -2.351, 13.213], [-6.464, -4.117, 13.412], [-6.504, -7.324, 13.634], [-8.711, -4.0, 13.974], [-4.715, -5.833, 14.076], [-8.874, -7.31, 14.083], [-0.761, -0.484, 14.146], [-4.789, -8.893, 14.192], [-4.863, -2.132, 14.197], [-8.973, -10.677, 14.315], [-3.195, -0.375, 14.537], [-7.264, -9.263, 14.595], [-7.167, -2.216, 14.775], [-3.143, -7.436, 14.933], [-11.116, -10.668, 14.959], [-3.214, -3.901, 14.915], [-7.19, -5.645, 14.935], [-1.675, -2.144, 15.614], [-5.575, -3.945, 15.67], [-5.576, -10.711, 15.814], [-5.557, -0.585, 15.818], [-9.507, -9.03, 15.838], [-9.544, -5.643, 15.745], [-5.601, -7.362, 15.815], [-4.03, -5.615, 16.654], [-7.953, -3.899, 16.568], [-3.944, -2.241, 16.709], [-4.023, -9.048, 16.752], [-7.927, -7.354, 16.624], [-7.892, -0.599, 16.732], [-7.866, -10.688, 16.73], [-2.41, -3.944, 17.388], [-6.323, -2.311, 17.42], [-2.391, -0.604, 17.487], [-10.266, -7.309, 17.437], [-6.378, -5.604, 17.38], [-10.237, -10.683, 17.502], [-6.342, -8.994, 17.49], [-4.786, -3.958, 18.285], [-0.875, -2.298, 18.303], [-4.789, -0.616, 18.339], [-4.807, -7.28, 18.315], [-8.712, -5.626, 18.249], [-4.79, -10.688, 18.37], [-8.712, -8.98, 18.326], [-3.21, -5.622, 19.11], [-7.148, -3.962, 19.094], [-3.217, -2.297, 19.139], [-3.216, -8.978, 19.152], [-7.148, -7.29, 19.112], [-7.135, -0.625, 19.143], [-7.143, -10.68, 19.161], [-5.597, -5.616, 19.956], [-1.671, -3.963, 19.958], [-5.592, -2.302, 19.973], [-5.592, -8.98, 19.976], [-9.512, -7.297, 19.964], [-1.668, -0.618, 19.988], [-9.512, -10.681, 19.983], [-4.03, -7.292, 20.809], [-7.953, -5.623, 20.795], [-4.028, -3.966, 20.825], [-4.028, -10.679, 20.824], [-7.949, -8.98, 20.81], [-7.95, -2.297, 20.823], [-4.034, -0.611, 20.826], [-2.458, -5.629, 21.665], [-6.382, -3.961, 21.668], [-2.466, -2.293, 21.669], [-10.306, -8.983, 21.653], [-6.384, -7.293, 21.648], [-6.385, -0.611, 21.66], [-6.386, -10.681, 21.65], [-4.84, -5.634, 22.509], [-8.765, -3.958, 22.507], [-4.844, -2.289, 22.51], [-4.848, -8.988, 22.481], [-8.764, -7.309, 22.483], [-0.919, -0.606, 22.493], [-8.766, -10.675, 22.482], [-3.277, -7.314, 23.306], [-7.199, -5.631, 23.31], [-3.272, -3.973, 23.342], [-11.118, -10.671, 23.301], [-7.189, -8.992, 23.293], [-7.19, -2.271, 23.337], [-3.275, -0.599, 23.307], [-5.664, -7.302, 24.142], [-9.582, -5.666, 24.158], [-5.644, -3.974, 24.172], [-5.665, -10.682, 24.125], [-9.575, -8.994, 24.126], [-1.728, -2.268, 24.16], [-5.656, -0.574, 24.151], [-4.13, -8.994, 24.934], [-8.006, -7.329, 24.966], [-4.073, -5.688, 25.037], [-8.001, -0.553, 25.006], [-7.996, -10.666, 24.966], [-8.008, -3.965, 24.979], [-4.084, -2.268, 24.98]]}}, {"contact_face": "(100)", "contact_strains_percent": [5.1, -2.4], "area_angstrom2": 61.5, "formula": "Ge33Ni62Si36W12", "electron_barrier_eV": 0.72, "hole_barrier_eV": 0.31, "interface_energy_J_per_m2": -0.04, "rough_electron_barriers_at_the_semiconductors_upper_and_lower_faces_from_the_field_in_its_middle_eV": [0.84, 0.6], "depth_of_the_deepest_atom_whose_bonding_differs_from_the_bulks_angstrom": 4.0, "k_mesh": [6, 2, 1], "largest_force_eV_per_angstrom": 0.091, "relaxation_settled": true, "thickest_mixed_layer_angstrom": 1.8, "contact_atoms": 74, "contact_atoms_over_3.6_angstrom_from_the_semiconductors": 37, "structure_from_the_learned_potential": {"lattice_angstrom": [[3.921, 3.921, 0.0], [-7.841, 7.841, 0.0], [-3.388, 0.088, 36.434]], "species": ["Ni", "Ni", "Ni", "W", "W", "W", "Ni", "Ni", "Ni", "Ni", "Ni", "Ni", "Ni", "Ni", "Ni", "Ni", "Ni", "Si", "Ni", "Si", "Si", "Si", "Ge", "Ge", "Ge", "Ni", "Ge", "Ge", "Si", "Si", "Si", "Si", "Ge", "Ge", "Ge", "Ge", "Si", "Si", "Si", "Si", "Ge", "Ge", "Ge", "Ge", "Si", "Si", "Si", "Si", "Ge", "Ge", "Ge", "Ge", "Si", "Si", "Si", "Si", "Ge", "Ge", "Ge", "Ge", "Si", "Si", "Si", "Si", "Ge", "Ge", "Ge", "Ge", "Si", "Si", "Si", "Si", "Ge", "Ge", "Ge", "Ge", "Si", "Si", "Si", "Si", "Ge", "Ge", "Ge", "Ni", "Ge", "Si", "Si", "Si", "Si", "Ni", "Ni", "Ni", "Ni", "Ni", "Ni", "Ni", "Ni", "Ni", "Ni", "Ni", "Ni", "W", "W", "W", "Ni", "Ni", "Ni", "Ni", "Ni", "Ni", "Ni", "Ni", "Ni", "Ni", "Ni", "Ni", "W", "W", "W", "Ni", "Ni", "Ni", "Ni", "Ni", "Ni", "Ni", "Ni", "Ni", "Ni", "Ni", "Ni", "W", "W", "W", "Ni", "Ni", "Ni", "Ni", "Ni", "Ni", "Ni", "Ni", "Ni"], "cartesian_positions_angstrom": [[0.802, 2.369, -15.341], [-1.817, 4.973, -15.326], [-4.425, 7.59, -15.284], [-4.55, 10.091, -14.845], [0.676, 4.858, -14.826], [-1.929, 7.461, -14.782], [3.116, 4.688, -14.322], [0.486, 7.304, -14.298], [-2.105, 9.883, -14.302], [-0.868, 3.297, -13.678], [-3.469, 5.89, -13.661], [-6.07, 8.592, -13.612], [1.566, 3.184, -13.044], [-1.044, 5.72, -12.978], [-3.602, 8.365, -12.876], [-3.719, 10.948, -12.601], [1.5, 5.656, -12.564], [-5.19, 6.85, -12.453], [-1.063, 8.312, -12.362], [-0.047, 1.51, -12.402], [-2.631, 4.048, -12.343], [-2.507, 6.738, -11.608], [-5.249, 9.635, -11.446], [0.035, 4.262, -11.403], [-2.706, 9.555, -10.947], [-0.029, 6.605, -10.643], [-0.357, 2.157, -10.135], [-3.689, 5.123, -10.099], [-1.551, 5.925, -9.081], [1.788, 1.933, -9.138], [1.486, 6.011, -9.051], [-5.642, 5.794, -8.835], [1.912, 3.958, -7.757], [-5.874, 7.87, -7.665], [-1.909, 3.96, -7.617], [-1.97, 7.75, -7.558], [3.88, 3.93, -6.307], [0.032, 3.895, -6.239], [-3.89, 3.94, -6.23], [-3.939, 7.84, -6.227], [0.0, 1.96, -4.852], [0.0, 5.881, -4.852], [-3.921, 5.881, -4.852], [-3.921, 9.802, -4.852], [-1.96, 9.802, -3.465], [1.96, 1.96, -3.465], [-1.96, 1.96, -3.465], [-1.96, 5.881, -3.465], [-5.881, 7.841, -2.079], [1.96, 3.921, -2.079], [-1.96, 3.921, -2.079], [-1.96, 7.841, -2.079], [-3.921, 3.921, -0.693], [-3.921, 7.841, -0.693], [3.921, 3.921, -0.693], [0.0, 3.921, -0.693], [-3.921, 5.881, 0.693], [-3.921, 9.802, 0.693], [0.0, 1.96, 0.693], [0.0, 5.881, 0.693], [-1.96, 1.96, 2.079], [-1.96, 5.881, 2.079], [-5.881, 5.881, 2.079], [1.96, 1.96, 2.079], [-1.96, 3.921, 3.465], [-1.96, 7.841, 3.465], [-5.881, 7.841, 3.465], [1.96, 3.921, 3.465], [3.921, 3.921, 4.852], [0.0, 3.921, 4.852], [0.0, 7.841, 4.852], [-3.921, 7.841, 4.852], [-0.039, 1.937, 6.269], [0.032, 5.913, 6.217], [-3.886, 5.867, 6.227], [-3.959, 9.801, 6.27], [-1.924, 9.682, 7.593], [-1.907, 5.97, 7.602], [1.888, 2.209, 7.692], [1.889, 5.629, 7.739], [-5.98, 7.861, 8.652], [-1.178, 3.994, 8.758], [-1.724, 7.828, 9.172], [1.322, 3.844, 9.171], [-4.148, 11.488, 9.883], [1.186, 6.191, 10.088], [-2.688, 5.032, 10.775], [0.04, 2.403, 10.808], [-5.227, 7.55, 10.866], [-0.314, 4.741, 10.934], [-5.477, 9.979, 10.984], [-2.919, 7.387, 11.047], [-0.391, 7.379, 11.198], [2.296, 4.74, 11.444], [-2.979, 9.898, 11.493], [-1.83, 3.224, 12.093], [-4.444, 5.812, 12.1], [-7.024, 8.451, 12.118], [-1.856, 5.768, 12.703], [0.734, 3.178, 12.752], [-4.507, 8.387, 12.761], [0.553, 5.62, 13.22], [-4.652, 10.822, 13.234], [-2.046, 8.213, 13.239], [-3.48, 4.173, 13.724], [-0.866, 1.564, 13.761], [-6.088, 6.787, 13.774], [-3.605, 6.645, 14.354], [-6.226, 9.281, 14.372], [-0.996, 4.052, 14.356], [-1.116, 6.53, 14.919], [-3.731, 9.148, 14.938], [1.493, 3.93, 14.928], [-1.264, 8.995, 15.46], [-3.883, 11.614, 15.458], [1.343, 6.387, 15.446], [-5.317, 7.564, 16.026], [-0.091, 2.339, 16.028], [-2.706, 4.946, 16.018], [-2.826, 7.44, 16.595], [-5.438, 10.06, 16.609], [-0.212, 4.829, 16.599], [-2.966, 9.919, 17.16], [2.26, 4.686, 17.151], [-0.355, 7.299, 17.148], [-4.408, 5.862, 17.712], [-7.019, 8.472, 17.712], [-1.795, 3.245, 17.705], [-4.549, 8.334, 18.264], [0.686, 3.106, 18.274], [-1.937, 5.722, 18.259], [-4.663, 10.826, 18.85], [0.558, 5.599, 18.832], [-2.058, 8.214, 18.834], [-6.106, 6.779, 19.431], [-0.876, 1.544, 19.399], [-3.495, 4.163, 19.398], [-6.252, 9.229, 19.944], [-1.026, 4.018, 19.926], [-3.647, 6.632, 19.937], [-3.772, 9.107, 20.503], [1.479, 3.895, 20.523], [-1.155, 6.508, 20.497]]}, "structure_relaxed_in_r2scan": {"lattice_angstrom": [[3.921, 3.921, 0.0], [-7.841, 7.841, 0.0], [-3.396, 0.074, 36.42]], "species": ["Ni", "Ni", "Ni", "W", "W", "W", "Ni", "Ni", "Ni", "Ni", "Ni", "Ni", "Ni", "Ni", "Ni", "Ni", "Ni", "Si", "Ni", "Si", "Si", "Si", "Ge", "Ge", "Ge", "Ni", "Ge", "Ge", "Si", "Si", "Si", "Si", "Ge", "Ge", "Ge", "Ge", "Si", "Si", "Si", "Si", "Ge", "Ge", "Ge", "Ge", "Si", "Si", "Si", "Si", "Ge", "Ge", "Ge", "Ge", "Si", "Si", "Si", "Si", "Ge", "Ge", "Ge", "Ge", "Si", "Si", "Si", "Si", "Ge", "Ge", "Ge", "Ge", "Si", "Si", "Si", "Si", "Ge", "Ge", "Ge", "Ge", "Si", "Si", "Si", "Si", "Ge", "Ge", "Ge", "Ni", "Ge", "Si", "Si", "Si", "Si", "Ni", "Ni", "Ni", "Ni", "Ni", "Ni", "Ni", "Ni", "Ni", "Ni", "Ni", "Ni", "W", "W", "W", "Ni", "Ni", "Ni", "Ni", "Ni", "Ni", "Ni", "Ni", "Ni", "Ni", "Ni", "Ni", "W", "W", "W", "Ni", "Ni", "Ni", "Ni", "Ni", "Ni", "Ni", "Ni", "Ni", "Ni", "Ni", "Ni", "W", "W", "W", "Ni", "Ni", "Ni", "Ni", "Ni", "Ni", "Ni", "Ni", "Ni"], "cartesian_positions_angstrom": [[0.804, 2.372, -15.324], [-1.826, 4.984, -15.314], [-4.427, 7.598, -15.263], [-4.54, 10.101, -14.833], [0.672, 4.868, -14.824], [-1.93, 7.474, -14.768], [3.102, 4.686, -14.327], [0.48, 7.307, -14.285], [-2.105, 9.885, -14.292], [-0.866, 3.303, -13.667], [-3.49, 5.88, -13.66], [-6.073, 8.611, -13.603], [1.556, 3.186, -13.048], [-1.051, 5.727, -12.981], [-3.603, 8.384, -12.834], [-3.706, 10.966, -12.608], [1.512, 5.655, -12.563], [-5.196, 6.855, -12.442], [-1.084, 8.32, -12.312], [-0.064, 1.517, -12.403], [-2.636, 4.032, -12.323], [-2.522, 6.711, -11.604], [-5.232, 9.647, -11.446], [0.037, 4.283, -11.402], [-2.701, 9.603, -10.928], [-0.029, 6.59, -10.633], [-0.334, 2.186, -10.129], [-3.757, 5.092, -10.136], [-1.566, 5.923, -9.091], [1.806, 1.918, -9.119], [1.506, 6.012, -9.055], [-5.672, 5.78, -8.802], [1.922, 3.964, -7.754], [-5.872, 7.858, -7.647], [-1.921, 3.956, -7.612], [-1.981, 7.728, -7.546], [3.884, 3.933, -6.293], [0.034, 3.892, -6.238], [-3.898, 3.941, -6.221], [-3.946, 7.835, -6.213], [0.0, 1.96, -4.852], [0.0, 5.881, -4.852], [-3.921, 5.881, -4.852], [-3.921, 9.802, -4.852], [-1.96, 9.802, -3.465], [1.96, 1.96, -3.465], [-1.96, 1.96, -3.465], [-1.96, 5.881, -3.465], [-5.881, 7.841, -2.079], [1.96, 3.921, -2.079], [-1.96, 3.921, -2.079], [-1.96, 7.841, -2.079], [-3.921, 3.921, -0.693], [-3.921, 7.841, -0.693], [3.921, 3.921, -0.693], [0.0, 3.921, -0.693], [-3.921, 5.881, 0.693], [-3.921, 9.802, 0.693], [0.0, 1.96, 0.693], [0.0, 5.881, 0.693], [-1.96, 1.96, 2.079], [-1.96, 5.881, 2.079], [-5.881, 5.881, 2.079], [1.96, 1.96, 2.079], [-1.96, 3.921, 3.465], [-1.96, 7.841, 3.465], [-5.881, 7.841, 3.465], [1.96, 3.921, 3.465], [3.921, 3.921, 4.852], [0.0, 3.921, 4.852], [0.0, 7.841, 4.852], [-3.921, 7.841, 4.852], [-0.022, 1.947, 6.282], [0.058, 5.912, 6.208], [-3.879, 5.865, 6.217], [-3.955, 9.797, 6.273], [-1.907, 9.665, 7.584], [-1.889, 5.949, 7.567], [1.906, 2.206, 7.713], [1.903, 5.612, 7.744], [-6.001, 7.846, 8.64], [-1.18, 3.993, 8.797], [-1.736, 7.782, 9.144], [1.311, 3.856, 9.175], [-4.175, 11.5, 9.86], [1.165, 6.191, 10.097], [-2.698, 5.02, 10.781], [0.04, 2.419, 10.789], [-5.255, 7.568, 10.876], [-0.328, 4.755, 10.938], [-5.483, 9.986, 10.978], [-2.951, 7.364, 11.023], [-0.427, 7.392, 11.196], [2.299, 4.755, 11.458], [-2.981, 9.904, 11.495], [-1.843, 3.236, 12.086], [-4.449, 5.818, 12.09], [-7.022, 8.462, 12.104], [-1.856, 5.774, 12.708], [0.731, 3.186, 12.742], [-4.489, 8.404, 12.757], [0.551, 5.62, 13.22], [-4.658, 10.831, 13.228], [-2.05, 8.212, 13.222], [-3.485, 4.178, 13.703], [-0.868, 1.571, 13.76], [-6.09, 6.794, 13.75], [-3.602, 6.653, 14.353], [-6.225, 9.285, 14.365], [-0.997, 4.051, 14.357], [-1.116, 6.541, 14.911], [-3.722, 9.161, 14.93], [1.492, 3.941, 14.919], [-1.256, 9.009, 15.445], [-3.874, 11.625, 15.449], [1.344, 6.399, 15.446], [-5.318, 7.571, 16.013], [-0.09, 2.343, 16.032], [-2.703, 4.95, 16.008], [-2.834, 7.439, 16.586], [-5.446, 10.059, 16.597], [-0.217, 4.824, 16.591], [-2.963, 9.925, 17.161], [2.259, 4.686, 17.151], [-0.358, 7.3, 17.147], [-4.415, 5.86, 17.694], [-7.023, 8.469, 17.7], [-1.803, 3.243, 17.693], [-4.552, 8.335, 18.254], [0.686, 3.108, 18.274], [-1.94, 5.725, 18.254], [-4.668, 10.817, 18.846], [0.548, 5.597, 18.829], [-2.067, 8.209, 18.826], [-6.12, 6.77, 19.426], [-0.891, 1.53, 19.395], [-3.509, 4.156, 19.387], [-6.265, 9.217, 19.936], [-1.037, 4.002, 19.917], [-3.665, 6.628, 19.932], [-3.786, 9.098, 20.488], [1.468, 3.884, 20.513], [-1.17, 6.5, 20.484]]}}, {"contact_face": "(001)", "contact_strains_percent": [-2.4, -2.4], "area_angstrom2": 61.5, "formula": "Ge33Ni60Si37W11", "electron_barrier_eV": 0.71, "hole_barrier_eV": 0.32, "interface_energy_J_per_m2": 0.05, "k_mesh": [4, 4, 1], "largest_force_eV_per_angstrom": 0.052, "relaxation_settled": true, "thickest_mixed_layer_angstrom": 2.3, "contact_atoms": 71, "contact_atoms_over_3.6_angstrom_from_the_semiconductors": 28, "structure_from_the_learned_potential": {"lattice_angstrom": [[7.841, 0.0, 0.0], [0.0, 7.841, 0.0], [-3.81, -2.342, 36.083]], "species": ["W", "Ni", "Ni", "Ni", "W", "Ni", "Ni", "Ni", "Ni", "Ni", "Si", "Si", "Si", "Si", "Si", "Ni", "Ni", "Ni", "Ni", "Ni", "Ni", "Ge", "Ge", "Ge", "Ge", "Si", "Si", "Si", "Si", "Ge", "Ge", "Ge", "Ge", "Si", "Si", "Si", "Si", "Ge", "Ge", "Ge", "Ge", "Si", "Si", "Si", "Si", "Ge", "Ge", "Ge", "Ge", "Si", "Si", "Si", "Si", "Ge", "Ge", "Ge", "Ge", "Si", "Si", "Si", "Si", "Ge", "Ge", "Ge", "Ge", "Si", "Si", "Si", "Si", "Ge", "Ge", "Ge", "Ge", "Si", "Si", "Si", "Si", "Ge", "Ge", "Ge", "Ge", "Ge", "Ni", "Ni", "Ni", "Ni", "Si", "Ni", "Ni", "Si", "Si", "Ni", "Ni", "Ni", "Ni", "Ni", "Ni", "W", "Ni", "Ni", "Si", "W", "W", "Ni", "Ni", "Ni", "Ni", "Ni", "Ni", "Ni", "Ni", "W", "W", "Ni", "Ni", "Ni", "Ni", "Ni", "Ni", "Ni", "Ni", "W", "W", "Ni", "Ni", "Ni", "Ni", "Ni", "Ni", "Ni", "Ni", "W", "W", "Ni", "Ni", "Ni", "Ni", "Ni", "Ni", "Ni", "Ni"], "cartesian_positions_angstrom": [[3.41, 0.315, -14.409], [2.584, 2.669, -14.306], [4.242, 5.825, -14.265], [1.836, 5.051, -14.271], [7.293, 4.236, -14.247], [4.956, 3.457, -14.229], [5.76, 1.137, -14.232], [0.238, 1.885, -14.189], [1.062, 7.389, -14.192], [6.556, 6.617, -14.06], [3.348, 4.249, -12.757], [1.779, 1.119, -12.59], [0.455, 5.86, -12.57], [6.367, 2.56, -12.512], [5.096, 7.619, -12.53], [4.032, 1.993, -12.434], [2.764, 6.576, -12.454], [1.234, 3.416, -12.397], [7.447, 0.384, -12.126], [5.039, 5.45, -11.86], [7.108, 4.349, -11.29], [0.034, 2.131, -10.44], [7.846, 6.585, -10.319], [3.79, 6.723, -10.257], [4.011, 1.438, -10.208], [5.844, 5.518, -9.495], [1.993, 1.956, -8.994], [1.916, 6.07, -8.952], [5.974, 1.821, -8.928], [1.953, 3.986, -7.697], [5.937, 7.613, -7.707], [5.85, 3.858, -7.686], [1.944, 0.082, -7.481], [3.904, 3.935, -6.268], [3.985, -0.01, -6.248], [-0.017, 3.935, -6.283], [-0.04, -0.018, -6.204], [3.921, 5.881, -4.852], [3.921, 1.96, -4.852], [0.0, 5.881, -4.852], [0.0, 1.96, -4.852], [5.881, 1.96, -3.465], [5.881, 5.881, -3.465], [1.96, 1.96, -3.465], [1.96, 5.881, -3.465], [5.881, 3.921, -2.079], [5.881, 0.0, -2.079], [1.96, 3.921, -2.079], [1.96, 0.0, -2.079], [0.0, 0.0, -0.693], [0.0, 3.921, -0.693], [3.921, 0.0, -0.693], [3.921, 3.921, -0.693], [0.0, 1.96, 0.693], [0.0, 5.881, 0.693], [3.921, 1.96, 0.693], [3.921, 5.881, 0.693], [1.96, 5.881, 2.079], [1.96, 1.96, 2.079], [5.881, 5.881, 2.079], [5.881, 1.96, 2.079], [1.96, 0.0, 3.465], [1.96, 3.921, 3.465], [5.881, 0.0, 3.465], [5.881, 3.921, 3.465], [3.921, 3.921, 4.852], [3.921, 0.0, 4.852], [7.841, 3.921, 4.852], [7.841, 0.0, 4.852], [3.936, 5.854, 6.292], [3.921, 1.983, 6.242], [7.827, 5.896, 6.205], [7.83, 1.935, 6.245], [1.956, 2.027, 7.639], [1.902, 5.908, 7.628], [5.866, 1.955, 7.658], [5.939, 5.806, 7.686], [1.824, 0.064, 8.988], [5.608, 7.801, 8.979], [1.688, 3.97, 9.042], [6.413, 3.859, 9.056], [3.957, 6.75, 10.649], [1.638, 6.544, 10.838], [0.215, 3.68, 10.82], [5.758, 2.543, 10.934], [5.307, 4.878, 10.9], [6.854, 0.405, 10.966], [1.252, 1.21, 10.968], [2.857, 4.271, 11.017], [3.521, 2.038, 11.332], [7.379, 5.772, 11.401], [2.832, 0.143, 12.585], [5.645, 6.638, 12.627], [0.339, 7.448, 12.744], [5.122, 1.126, 12.754], [1.221, 5.045, 12.792], [1.932, 2.718, 12.78], [7.452, 2.007, 12.819], [4.332, 3.559, 12.843], [6.621, 4.247, 12.856], [3.468, 5.722, 13.048], [3.508, 1.87, 14.557], [7.426, 5.861, 14.58], [1.94, 6.638, 14.568], [5.846, 2.7, 14.616], [2.711, 4.232, 14.634], [6.634, 0.341, 14.551], [5.097, 5.047, 14.625], [1.175, 1.109, 14.545], [4.311, 7.4, 14.565], [0.384, 3.504, 14.619], [3.512, 5.835, 16.409], [7.43, 1.899, 16.391], [1.935, 2.691, 16.387], [5.866, 6.631, 16.397], [2.718, 0.336, 16.386], [6.634, 4.265, 16.4], [5.077, 1.099, 16.384], [1.157, 5.051, 16.394], [4.294, 3.464, 16.397], [0.392, 7.41, 16.383], [3.51, 1.908, 18.2], [7.433, 5.831, 18.201], [1.939, 6.624, 18.209], [5.851, 2.687, 18.199], [2.713, 4.248, 18.204], [6.638, 0.335, 18.208], [5.078, 5.025, 18.202], [1.17, 1.122, 18.202], [4.301, 7.403, 18.213], [0.379, 3.483, 18.199], [3.512, 5.813, 20.018], [7.44, 1.915, 19.979], [1.948, 2.705, 20.051], [5.833, 6.623, 20.001], [2.721, 0.336, 20.016], [6.615, 4.241, 20.001], [5.064, 1.116, 20.046], [1.191, 5.018, 20.013], [4.287, 3.481, 20.038], [0.401, 7.415, 20.005]]}, "structure_relaxed_in_r2scan": {"lattice_angstrom": [[7.841, 0.0, 0.0], [0.0, 7.841, 0.0], [-3.807, -2.345, 36.095]], "species": ["W", "Ni", "Ni", "Ni", "W", "Ni", "Ni", "Ni", "Ni", "Ni", "Si", "Si", "Si", "Si", "Si", "Ni", "Ni", "Ni", "Ni", "Ni", "Ni", "Ge", "Ge", "Ge", "Ge", "Si", "Si", "Si", "Si", "Ge", "Ge", "Ge", "Ge", "Si", "Si", "Si", "Si", "Ge", "Ge", "Ge", "Ge", "Si", "Si", "Si", "Si", "Ge", "Ge", "Ge", "Ge", "Si", "Si", "Si", "Si", "Ge", "Ge", "Ge", "Ge", "Si", "Si", "Si", "Si", "Ge", "Ge", "Ge", "Ge", "Si", "Si", "Si", "Si", "Ge", "Ge", "Ge", "Ge", "Si", "Si", "Si", "Si", "Ge", "Ge", "Ge", "Ge", "Ge", "Ni", "Ni", "Ni", "Ni", "Si", "Ni", "Ni", "Si", "Si", "Ni", "Ni", "Ni", "Ni", "Ni", "Ni", "W", "Ni", "Ni", "Si", "W", "W", "Ni", "Ni", "Ni", "Ni", "Ni", "Ni", "Ni", "Ni", "W", "W", "Ni", "Ni", "Ni", "Ni", "Ni", "Ni", "Ni", "Ni", "W", "W", "Ni", "Ni", "Ni", "Ni", "Ni", "Ni", "Ni", "Ni", "W", "W", "Ni", "Ni", "Ni", "Ni", "Ni", "Ni", "Ni", "Ni"], "cartesian_positions_angstrom": [[3.4, 0.311, -14.401], [2.575, 2.668, -14.311], [4.264, 5.834, -14.238], [1.838, 5.06, -14.274], [7.284, 4.234, -14.252], [4.955, 3.461, -14.227], [5.752, 1.123, -14.259], [0.224, 1.888, -14.206], [1.06, 7.413, -14.189], [6.581, 6.622, -14.057], [3.337, 4.249, -12.757], [1.759, 1.161, -12.614], [0.445, 5.861, -12.582], [6.369, 2.529, -12.524], [5.129, 7.624, -12.534], [4.045, 1.973, -12.459], [2.745, 6.59, -12.453], [1.208, 3.427, -12.418], [7.444, 0.384, -12.131], [5.012, 5.48, -11.828], [7.069, 4.339, -11.308], [0.035, 2.134, -10.45], [7.878, 6.579, -10.343], [3.78, 6.741, -10.254], [4.006, 1.452, -10.225], [5.851, 5.592, -9.44], [1.989, 1.95, -8.99], [1.911, 6.06, -8.934], [5.976, 1.858, -8.944], [1.954, 3.974, -7.687], [5.92, 7.653, -7.714], [5.856, 3.888, -7.677], [1.945, 0.083, -7.478], [3.907, 3.936, -6.263], [3.979, -0.011, -6.242], [-0.013, 3.936, -6.275], [-0.042, -0.028, -6.207], [3.921, 5.881, -4.852], [3.921, 1.96, -4.852], [0.0, 5.881, -4.852], [0.0, 1.96, -4.852], [5.881, 1.96, -3.465], [5.881, 5.881, -3.465], [1.96, 1.96, -3.465], [1.96, 5.881, -3.465], [5.881, 3.921, -2.079], [5.881, 0.0, -2.079], [1.96, 3.921, -2.079], [1.96, 0.0, -2.079], [0.0, 0.0, -0.693], [0.0, 3.921, -0.693], [3.921, 0.0, -0.693], [3.921, 3.921, -0.693], [0.0, 1.96, 0.693], [0.0, 5.881, 0.693], [3.921, 1.96, 0.693], [3.921, 5.881, 0.693], [1.96, 5.881, 2.079], [1.96, 1.96, 2.079], [5.881, 5.881, 2.079], [5.881, 1.96, 2.079], [1.96, 0.0, 3.465], [1.96, 3.921, 3.465], [5.881, 0.0, 3.465], [5.881, 3.921, 3.465], [3.921, 3.921, 4.852], [3.921, 0.0, 4.852], [7.841, 3.921, 4.852], [7.841, 0.0, 4.852], [3.933, 5.864, 6.276], [3.922, 1.978, 6.241], [7.826, 5.895, 6.2], [7.83, 1.941, 6.25], [1.961, 2.028, 7.648], [1.909, 5.898, 7.614], [5.863, 1.966, 7.654], [5.932, 5.808, 7.655], [1.807, 0.045, 9.002], [5.673, 7.794, 8.978], [1.687, 3.98, 9.04], [6.335, 3.884, 9.077], [3.964, 6.778, 10.652], [1.621, 6.519, 10.847], [0.196, 3.715, 10.798], [5.777, 2.539, 10.96], [5.263, 4.869, 10.954], [6.894, 0.399, 10.964], [1.272, 1.244, 10.958], [2.844, 4.245, 11.03], [3.532, 2.037, 11.357], [7.366, 5.767, 11.406], [2.841, 0.125, 12.574], [5.64, 6.653, 12.622], [0.345, 7.428, 12.748], [5.129, 1.135, 12.762], [1.224, 5.03, 12.807], [1.942, 2.707, 12.806], [7.459, 1.995, 12.832], [4.332, 3.556, 12.868], [6.621, 4.251, 12.869], [3.475, 5.721, 13.065], [3.516, 1.859, 14.574], [7.428, 5.858, 14.593], [1.946, 6.649, 14.567], [5.85, 2.698, 14.619], [2.708, 4.233, 14.643], [6.632, 0.341, 14.565], [5.102, 5.049, 14.627], [1.172, 1.108, 14.547], [4.32, 7.393, 14.582], [0.387, 3.491, 14.621], [3.509, 5.828, 16.408], [7.433, 1.899, 16.404], [1.941, 2.683, 16.393], [5.87, 6.631, 16.412], [2.721, 0.332, 16.395], [6.637, 4.266, 16.402], [5.076, 1.104, 16.402], [1.15, 5.054, 16.392], [4.297, 3.458, 16.399], [0.387, 7.407, 16.388], [3.508, 1.907, 18.215], [7.433, 5.83, 18.212], [1.943, 6.619, 18.212], [5.856, 2.686, 18.212], [2.712, 4.252, 18.209], [6.64, 0.342, 18.223], [5.074, 5.025, 18.208], [1.165, 1.121, 18.212], [4.301, 7.394, 18.221], [0.381, 3.478, 18.206], [3.513, 5.808, 20.016], [7.442, 1.92, 19.996], [1.952, 2.706, 20.071], [5.843, 6.622, 20.014], [2.722, 0.341, 20.02], [6.612, 4.244, 20.007], [5.054, 1.116, 20.062], [1.183, 5.019, 20.027], [4.281, 3.474, 20.043], [0.4, 7.407, 20.013]]}}], "notes_on_the_results": {"notes": ["in all of its cells the two crystals have mixed, so the interface isn't abrupt: the barrier there is that of the mixed layer found, and not of the contact's own crystal and face, and the interface energy includes the heat of that reaction, as far as this thin cell and short search let it go", "the search could add or remove atoms at the chemical potentials given, as if from a reservoir, and the interface energy includes what that gained; had the two crystals been their only source, with pure elements left over, the same cells would give −0.04 J/m², or less if those elements reacted in turn"]}, "run_times": ["structure search with the learned potential PET-MAD, 8 runs (141 to 249 atoms): 638 to 1,638 s each on 16 vCPUs (AMD EPYC, Intel Xeon).", "r²SCAN relaxation in our DFT code (249 atoms): 656 s on 60 vCPUs (AMD EPYC).", "r²SCAN single point in our DFT code (249 atoms): 1,355 s on 60 vCPUs (AMD EPYC).", "r²SCAN relaxation in our DFT code, 2 runs (141 to 143 atoms): 124 to 139 s each on 16 vCPUs (AMD EPYC, Intel Xeon).", "r²SCAN single point in our DFT code, 2 runs (141 to 143 atoms): 235 to 293 s each on 16 vCPUs (AMD EPYC)."]}